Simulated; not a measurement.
{"formula": "ScHfNiRu", "space_group": "F-43m", "property": "plasma frequency and Fermi velocity", "method": {"name": "r²SCAN", "program": "The DFT code and BoltzTraP2 26.3.1", "known_error": "In our tests on 28 metals, its plasma frequencies missed the measured ones by 13% in the median and were mostly too high, most of all in the magnets Fe and FeSn, at 1.7 and 2.6 times the measured."}, "notes": ["BoltzTraP2 interpolated the bands from 120 irreducible k-points. The sums over the Fermi surface are at 300 K, without spin–orbit coupling. The plasma frequency is Drude's, unscreened. All electrons are taken to have one mean free path λ, which isn't calculated. Correlations that make electrons heavier are left out.", "These are the figures of the magnetic order that is given, and can change much with that order."], "caution": "The crystal's structure or ground state is in some doubt; see the notes after the results.", "values": {"plasma_frequency_eV": 5.16, "rms_fermi_velocity_1e5_m_per_s": 4.99, "resistivity_times_mean_free_path_1e-16_ohm_m2": 9.62, "spin_polarisation_of_current_percent": 9}, "structure": {"cell": {"a": 6.375}, "sites": [["Sc", "4a", 0, 0, 0], ["Hf", "4b", 0.5, 0.5, 0.5], ["Ni", "4c", 0.25, 0.25, 0.25], ["Ru", "4d", 0.75, 0.75, 0.75]], "relaxed_in": "r²SCAN", "starting_structure": "a calculated one from the Alexandria database"}, "ground_state": {"method": "r²SCAN", "program": "dft", "energy_above_hull_meV_per_atom": 72, "magnetic_order": "ferromagnetic", "kind_of_order_is_decided_in_this_method": false}, "notes_on_the_results": {"notes": ["The mean plasma frequency is 3.81 eV for the majority spin and 3.48 eV for the minority spin, which add in squares. In these sums the two spins have 0.31 and 0.36 states per eV and atom, with root-mean-square velocities of 5.42 and 4.59 × 10⁵ m/s. With one relaxation time, the current's spin polarisation is 9%, in favour of the majority spin.", "The remaining notes are on the crystal's structure and ground state.", "The magnetic order is undecided, since the lowest states are too close to rank with confidence. DFT often gives a metal weak moments that the real one lacks, so this one's may not be real."]}, "run_times": {"this_property": ["r²SCAN single point with band energies, 2 runs (4 atoms, 3,456 k-points, spin-polarised): 39 s (bands at 47 k-points) and 45 s (bands at 120 k-points) on 4 vCPUs (AMD EPYC).", "r²SCAN single point with band energies (4 atoms, 3,456 k-points, bands at 320 k-points, spin-polarised): 17 s on 16 vCPUs (AMD EPYC).", "BoltzTraP2, band interpolation and Boltzmann transport, 2 runs (4 atoms, 9 bands): 8 s (47 irreducible k-points) and 8 s (120 irreducible k-points) on 4 vCPUs (AMD EPYC).", "Together these used 11 vCPU-minutes."]}}